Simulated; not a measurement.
{"formula": "HgCd7Te8", "space_group": "F-43m", "property": "point defect", "of": {"defect": "Li on Hg's site"}, "method": {"name": "HSE06 supercell at one k-point, with the atoms relaxed from where r²SCAN+rVV10 left them after a search in PBEsol, and corrected for its size, with r²SCAN+rVV10's changes of energy in a larger supercell of 128 atoms", "program": "VASP 6.6.1, with our DFT code for the band gap and the permittivities, and pydefect 0.10.1 for the correction", "known_error": "Only two deep acceptors' levels were checked, which were 0.06 and 0.13 eV deeper than measured; those tests had no larger supercell and no relaxation in the hybrid."}, "notes": ["Charges from +1 to −1 were calculated, in a supercell of 64 atoms whose images lie 13.0 Å apart. There, at one mean-value k-point, away from Γ, VASP relaxed ten defect structures with PBEsol, and then, with r²SCAN+rVV10, the best at each charge that the defect held. A relaxation stops, often at its first step in the second functional, once it is predicted to gain under 4 meV more in the first or 8 meV in the second, and that gain is counted. One that runs out of steps may have up to 50 meV left. The size correction (after Kumagai and Oba) uses a static permittivity of 11.7.", "Only the nearest neighbours are listed, so longer bonds may be left out.", "A shallow level's depth isn't the hybrid's own, since the model takes its mass and permittivity from the study in r²SCAN.", "The remaining notes are on the crystal's structure and ground state.", "Without spin–orbit coupling, a narrow gap in r²SCAN+rVV10 of a compound of Sb, Te, Hg or Tl can be too wide as well as too narrow.", "With spin–orbit coupling a gap in r²SCAN+rVV10 is usually too narrow, so it needn't be nearer the real one than the gap without."], "caution": "Some of these results are doubtful; see the notes after them.", "values": {"host_band_gap_eV": 1.28, "stable_charges": [0, -1], "transition_levels": [{"charges": "0/-1", "above_valence_band_eV": 0.06, "below_conduction_band_eV": 1.22, "kind": "shallow acceptor"}]}, "structure": {"cell": {"a": 13.037}, "sites": [["Hg", "4a", 0, 0, 0], ["Cd", "4b", 0.5, 0.5, 0.5], ["Cd", "24g", 0.0003, 0.25, 0.25], ["Te", "16e", 0.375, 0.375, 0.375], ["Te", "16e", 0.8747, 0.8747, 0.8747]], "relaxed_in": "r²SCAN+rVV10", "starting_structure": "an ordered model of a disordered alloy, made by putting other elements into a structure from the Materials Project or the Crystallography Open Database and relaxing it with the learned potential PET-OMat"}, "ground_state": {"method": "r²SCAN+rVV10", "program": "our DFT code", "energy_above_hull_meV_per_atom": 2, "magnetic_order": "none"}, "notes_on_the_results": {"notes": ["VASP then relaxed the perfect cell and three of the defect's structures in HSE06, on the same lattice but without dispersion forces. The perfect cell's atoms moved by up to 0.01 Å, which gained 0.01 eV, and the defect's structures were given the same moves beforehand. The valence-band top is the perfect cell's highest level, moved by r²SCAN's step from its k-point to the true top, and the gap of 1.3 eV is HSE06's by our DFT code. These values leave out spin–orbit coupling, which narrows the ground state's gap by 0.25 eV.", "With r²SCAN+rVV10, VASP also relaxed the states that are stable or nearly so in a larger supercell, of 128 atoms whose images lie 18.4 Å apart, and corrected them likewise. That changed their energies by 0.00 eV at −1. HSE06 wasn't run in that cell, and its energies at those charges are given the same changes.", "As the Fermi level rises through the gap, the defect's charge goes from 0 to −1. (0/−1) is shallow: no deeper state of its hole was found, and a hydrogen-like model with a calculated band mass of 0.56 free-electron masses binds it by roughly 0.055 eV. No positive state was found to be stable in the gap (though the crossing (+1/−1) lies only 0.07 eV inside the valence band).", "Counting from the valence-band top, the study from r²SCAN+rVV10's energies, in the same gap, has (0/−1) shallow, about 0.055 eV from the valence-band top by a hydrogen-like model.", "At a charge of −1, it has 4 Te at 2.72 Å, where Hg had 4 Te at 2.82 Å.", "At a charge of +1 it can rearrange, but the best such structure that was found misses being stable by 0.20 eV where it comes nearest: it has 4 Te at 2.61 to 2.78 Å, where Hg had 4 Te at 2.82 Å, and lies 0.6 Å off the site, and 2 Te atoms have moved 0.9 to 1.0 Å off their sites, and two Te have formed a bond of 2.75 Å.", "In HSE06 some of the charge is in a band at a charge of 0, so that state is left out.", "The defect's own relaxation in HSE06 gained 0.01 eV at +1 and 0.00 eV at −1.", "These further numbers aren't settled. A state at a charge of 0 isn't counted, since some of the charge is in a band. If it is counted, then by HSE06's own states, at +1, 0 and −1, (0/−1) lies 0.07 eV above the valence-band top. The energy of so spread a hole depends on the cell. At its one k-point, the perfect crystal's highest filled level lies 0.11 eV below the valence-band top, and the hole gains up to 0.06 eV by exchange with itself.", "The remaining notes are on the crystal's structure and ground state.", "The ground state's band edges weren't searched for again with spin–orbit coupling, so its gap with that may be too wide."]}, "run_times": {"this_property": ["Our DFT code, r²SCAN single point, 2 runs (16 atoms): 5 s (16 k-points) and 16 s (4×4×4 k-mesh) on 4 vCPUs (AMD EPYC).", "Our DFT code, r²SCAN single point with band energies (16 atoms, 4×4×4 k-mesh, bands at 20 k-points): 15 s on 16 vCPUs (AMD EPYC).", "Our DFT code, r²SCAN single point with band energies, 2 runs (16 atoms, 4×4×4 k-mesh): 23 s (bands at 2 k-points) and 26 s (bands at 4 k-points) on 4 vCPUs (AMD EPYC).", "Our DFT code, HSE06 single point with band energies (16 atoms, 3×3×3 k-mesh, bands at 1 k-point): 93 s on 16 vCPUs (AMD EPYC).", "Our DFT code, r²SCAN DFPT Γ-point phonons, permittivity and Born charges with their ground state (16 atoms, 4×4×4 k-mesh, further k-points of its own for the field's response): 3.0 min on 16 vCPUs (AMD EPYC).", "pydefect, finite-size charge corrections, 12 runs: 2 to 4 s each on 4 vCPUs, summing to 32 s.", "Its runs, timed or not, include those on the perfect crystal, and the semilocal search for the defect's structures."]}}